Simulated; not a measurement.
{"formula": "MgHf5N6", "space_group": "C2/m", "property": "optical response and colour of a metal", "method": {"name": "r²SCAN", "program": "dft", "known_error": "In our tests on 21 metals, its reflectance near 633 nm missed the measured one by 4 percentage points in the median, but by 19 to 28 in copper, TiN and AuAl₂, and in an earlier test by 38 in VN."}, "notes": ["The spectrum is that of independent particles, without local fields or spin–orbit coupling. The free electrons' damping isn't calculated, but taken as 0.1 eV. The transitions between bands are smeared by 0.1 eV, and their lifetimes, which would smooth peaks and dips, are left out.", "A reflectance is a flat surface's at normal incidence, and the colour is that of its mirror reflection in daylight. They and ε are means over polarisations. The film is free-standing and has that mean ε, and the sunlight is AM1.5G. The sphere is far smaller than the wavelength, and a value for a range is a mean over photon energy. The dip is the lowest clear local minimum from 390 to 750 nm, and its place is only rough.", "The lowest plasmon is taken as the first energy at which ε₁ rises through zero with an ε₂ under 2, or under 5 if that zero is sharp. The strongest peak of energy loss can lie far higher."], "structure": {"cell": {"a": 5.507, "b": 9.549, "c": 5.511, "beta": 109.57}, "sites": [["Mg", "2a", 0, 0, 0], ["Hf", "2d", 0, 0.5, 0.5], ["Hf", "4g", 0, 0.3342, 0], ["Hf", "4h", 0, 0.1628, 0.5], ["N", "4i", 0.2468, 0, 0.7559], ["N", "8j", 0.2481, 0.1651, 0.2501]], "relaxed_in": "r²SCAN", "starting_structure": "a calculated one from the Alexandria database"}, "values": {"unscreened_plasma_energy_of_free_electrons_eV": 6.05, "least_unscreened_plasma_energy_over_polarisations_eV": 5.06, "polarisation_of_plasmon_and_onset": "in the direction in which the crystal conducts best", "lowest_plasmon_eV": 2.98, "interband_onset_eV": null, "width_of_clear_window_above_plasmon_eV": 0.12, "reflectance_percent": {"450 nm": 54, "550 nm": 79, "633 nm": 84, "650 nm": 84}, "permittivity_at_633_nm": {"ε1": -12, "ε2": 4.5}, "dip_in_reflectance": {"wavelength_nm": 400, "reflectance_percent": 10}, "interband_ε2": {"0.5 eV": 2.9, "0.75 eV": 22, "1 eV": 36, "1.25 eV": 33, "1.5 eV": 13, "2 eV": 3.7, "3 eV": 1.3, "5 eV": 3.6}, "plasmonic_quality_−ε1/ε2_at_633_nm": 2.7, "colour_CIELAB": {"L*": 91, "a*": -6, "b*": 23, "C*": 23}, "sunlight_absorbed_by_an_opaque_piece_percent": 26, "daylight_through_a_10_nm_film_percent": 63, "width_of_hyperbolic_range_eV": 0.0, "absorption_of_a_small_sphere_in_water_um2_per_um3": {"400 to 700 nm": 54, "700 to 1350 nm": 2.8}, "mean_interband_ε2_from_800_to_2500_nm": 23}, "ground_state": {"method": "r²SCAN", "program": "dft", "energy_above_hull_meV_per_atom": 22, "magnetic_order": "none"}, "notes_on_the_results": {"notes": ["The free electrons' plasma energy is 6.05 eV (6.8 at 47° from c, 6.1 along b and 5.1 at 28° from a). The plasmon is given for light polarised in the direction in which the crystal conducts best. With the transitions between bands, the lowest plasmon lies at 2.98 eV, where that polarisation's ε₁ rises through zero and ε₂, with the free electrons' part, is 0.98.", "Up to 8 eV, the mean ε₂ of the transitions between bands has a local peak of 43 at 1.1 eV. For light polarised in the direction in which the crystal conducts best, the ε₂ of the transitions between bands is already over 1 at 0.3 eV, the lowest energy that is looked at, so no onset is given. But it falls under 1 higher up. Counting only energies below 5 eV, it stays there longest from 2.39 eV, and that stretch ends at 3.10 eV. It stays under 1 from the plasmon up to 3.10 eV, which is a clear window of 0.12 eV.", "At 633 nm, depending on the polarisation, the reflectance runs from 80 to 89%, a contrast of 9 points.", "Between 0.5 and 5 eV, a small sphere of it in water absorbs with its most prominent peak at 2.56 eV, where its cross-section for each volume is 157 μm² per μm³ and ε is −3.3 + 1.2i for the polarisation that absorbs most. The sphere's plasmon needs ε₁ near −3.5 and a small ε₂.", "From 0.74 eV to 1.11 eV, ε₁ is negative for one polarisation and positive for another. But to count as hyperbolic it has to be larger in size than ε₂ in both, and no such range is 0.05 eV wide. Within that stretch it comes nearest at 0.88 eV, where ε is −23 + 15i along b and 25 + 30i at 18° from a."]}, "run_times": {"this_property": ["r²SCAN single point with independent-particle optics (12 atoms, 8×8×8 k-mesh, 70 empty bands): 32 min on 16 vCPUs (AMD EPYC)."]}}